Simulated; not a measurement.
{"formula": "Sc3CrS6", "space_group": "R-3", "property": "band gap and magnetic moments under pressure", "method": {"name": "r²SCAN, from cells of slightly less and more volume with the shape and atoms relaxed, at 0 K", "program": "dft", "known_error": "In our tests of r²SCAN on nine mostly stiff crystals without moments, the gap's dE/d ln V was on average 1.0 eV from the measured one and its dE/dP 7 meV per GPa, though a soft crystal's error per GPa can be many times that, and those tests say nothing of a magnet's slopes."}, "notes": ["The remaining notes are on the crystal's structure and ground state.", "r²SCAN can choose the wrong magnetic order, or give one to a crystal that really has none."], "caution": "Some of these results are doubtful; see the notes after them.", "structure": {"cell": {"a": 6.378, "c": 17.191}, "sites": [["Sc", "3a", 0, 0, 0], ["Sc", "6c", 0, 0, 0.3163], ["Cr", "3b", 0, 0, 0.5], ["S", "18f", 0.0149, 0.3151, 0.5835]], "relaxed_in": "r²SCAN", "starting_structure": "a calculated one from the Alexandria database"}, "values": {"gap_slope_with_pressure_meV_per_GPa": -8.4, "gap_slope_with_log_volume_eV": 0.59, "least_direct_gap_slope_with_log_volume_eV": 0.07, "log_moment_slope_with_log_volume": 0.29, "hydrostatic_bulk_modulus_GPa": 70.2}, "ground_state": {"method": "r²SCAN", "program": "dft", "energy_above_hull_meV_per_atom": 54, "band_gap_eV": 1.1, "magnetic_order": "ferromagnetic"}, "notes_on_the_results": {"notes": ["With 2% less and more volume (steps of 0.02 in ln V), and the shape and atoms relaxed, in the same magnetic order, the pressure changes by +1.46 and −1.35 GPa, which is a bulk modulus of 70.2 GPa. Each 1% of volume changes a by 0.32% and c by 0.37%.", "The r²SCAN gap changes by −15 meV when squeezed and by +9 meV when stretched, so dE/d ln V is 0.59 eV and dE/dP is −8.4 meV per GPa. The two sides differ, so that slope is rough.", "The least direct gap changes by −5 meV when squeezed and by −2 meV when stretched, so its dE/d ln V is 0.07 eV and its dE/dP is −1.0 meV per GPa. The two sides differ, so that slope is rough.", "The integral of the spin density's size, which is 0.36 μB per atom, changes by −0.56% when squeezed and by +0.61% when stretched, so d ln m/d ln V is 0.29. The net moment doesn't change.", "A slope of under 1 eV in the volume is within the method's error, so even its sign is unsure.", "The remaining notes are on the crystal's structure and ground state.", "Without a U, the gap in r²SCAN of a compound with moments on an open d shell can be several times too narrow."]}, "run_times": {"this_property": ["r²SCAN relaxation in a fixed cell, 5 runs (10 atoms, 6×6×6 k-mesh, spin-polarised): from 11 s (3 steps) to 16 s (2 steps) on 16 vCPUs (AMD EPYC), summing to 65 s.", "r²SCAN single point with band energies, 3 runs (10 atoms, 6×6×6 k-mesh, bands at 38 k-points, spin-polarised): 8 to 11 s each on 16 vCPUs (AMD EPYC), summing to 29 s.", "Together these used 25 vCPU-minutes."]}}